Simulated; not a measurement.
{"formula": "Re7B3", "space_group": "P6_3mc", "property": "Bader charges", "method": {"name": "r²SCAN, with Bader's analysis of the density", "program": "our DFT code", "known_error": "In our tests on over 100 crystals, our DFT code's and VASP's mean charges of an element differed by 0.01 e in the median, and by about 0.3 e at most, in perchlorates, where our DFT code's match a calculation with all the electrons."}, "notes": ["Sites are numbered by element in the order of the structure's list, and are given only where an element's atoms differ by 0.05 e or more.", "A Bader charge is not an oxidation state: in a salt it's usually smaller, and in an alloy it also counts how the atoms share the space.", "Our own script averages the atoms' charges, and gives any maximum of the density on a bond between two like atoms of a non-metal or metalloid to those atoms.", "Electrons between the atoms, as in an electride, count as an atom's unless the density has a maximum there.", "The values leave out spin–orbit coupling."], "structure": {"cell": {"a": 7.5, "c": 4.888}, "sites": [["Re", "2b", "1/3", "2/3", 0], ["Re", "6c", 0.1227, 0.8773, 0.1665], ["Re", "6c", 0.4544, 0.5456, 0.4632], ["B", "6c", 0.1898, 0.8102, 0.7549]], "relaxed_in": "r²SCAN", "starting_structure": "a calculated one from the Materials Project"}, "values": {"mean_charges_e": {"Re": 0.24, "B": -0.56}, "charges_of_unlike_sites_e": {"Re1": 0.18, "Re2": 0.25, "Re3": 0.25}, "mean_basin_volumes_Å3": {"Re": 13.9, "B": 7.4}}, "ground_state": {"method": "r²SCAN", "program": "our DFT code", "energy_above_hull_meV_per_atom": 12, "magnetic_order": "none"}, "run_times": {"this_property": ["Our DFT code, r²SCAN single point with Bader charges (20 atoms, 490 k-points): 45 s on 16 vCPUs (AMD EPYC)."]}}